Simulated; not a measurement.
{"formula": "K3Tl3PbBr8", "space_group": "R-3m", "property": "refractive index and optical absorption", "method": {"name": "r²SCAN+rVV10 by independent particles, moved to HSE06's gap, without excitons, local fields, phonons or spin–orbit coupling", "program": "dft", "known_error": "In our tests on 54 crystals with direct gaps over 1.2 eV, it missed the refractive index measured below the gap by 3% on average, while Abbe numbers were about a quarter too high, and absorption near the edge was often only half the measured."}, "notes": ["If p, d or f levels of Tl and Pb form a band edge, spin–orbit coupling mixes them, which can brighten a weak or forbidden transition, though not one that parity forbids.", "The onsets share the error of HSE06's gap. In our tests on ten halides of Tl or Pb, HSE06 without spin–orbit coupling missed the measured gap by 0.3 eV on average, either way.", "In our tests on five halides of Tl or Pb, HSE06's gap with the coupling was 0.4 to 1.0 eV narrower than the measured one.", "Coordinates of k are in the reciprocal axes of the conventional cell.", "The remaining notes are on the crystal's structure and ground state.", "Without spin–orbit coupling, the gap in r²SCAN+rVV10 of a halide of Tl or Pb is typically about 10% too narrow.", "With spin–orbit coupling a gap in r²SCAN+rVV10 is usually too narrow, so it needn't be nearer the real one than the gap without."], "caution": "Some of these results are doubtful; see the notes after them.", "structure": {"cell": {"a": 9.275, "c": 22.74}, "sites": [["K", "9d", 0.5, 0, 0.5], ["Tl", "9e", 0.5, 0, 0], ["Pb", "3b", 0, 0, 0.5], ["Br", "6c", 0, 0, 0.2476], ["Br", "18h", 0.1563, 0.8437, 0.5758]], "relaxed_in": "r²SCAN+rVV10", "starting_structure": "a calculated one from the Alexandria database"}, "values": {"refractive_index_at_long_wavelengths": 1.89, "electronic_permittivity": 3.58, "refractive_index_at_589_nm": 1.95, "refractive_index_at_589_nm_by_polarisation": {"across c": 1.95, "along c": 1.97}, "birefringence_at_long_wavelengths": 0.02, "birefringence_at_589_nm": 0.024, "abbe_number": 20, "onset_of_direct_absorption_at_1_per_μm_eV": 4.42, "onset_above_band_gap_eV": 0.23, "onset_of_direct_absorption_at_10_per_μm_eV": 4.97, "direct_absorption_at_589_nm_per_μm": 0, "efficiency_of_an_ideal_solar_cell_0.5_μm_thick_by_direct_absorption_percent": 0.0}, "ground_state": {"method": "r²SCAN+rVV10", "program": "dft", "energy_above_hull_meV_per_atom": 33, "magnetic_order": "none"}, "notes_on_the_results": {"notes": ["Every transition is moved up by 0.52 eV, which makes the least direct gap 4.34 eV, as in HSE06. The band gap in HSE06 is 4.19 eV, and without phonons nothing is absorbed between the two.", "The transition across r²SCAN+rVV10's least direct gap, at the zone-boundary point k = (0.5, 0, 0.5), is forbidden or nearly so: its Kane energy 2|p|²/m is under 0.01 eV. The first transition at that point whose mean Kane energy is 1 eV or more lies 0.08 eV higher.", "The polarisations' onsets lie close together: their spread, from where one reaches 1 per μm to where all do, is 0.02 eV.", "Up to 11 eV, the mean ε₂, smoothed by 0.1 eV, has peaks of 8.5 at 6.3 eV, 4.8 at 7.5 eV and 2.7 at 9.3 eV.", "Spin–orbit coupling, which is left out, narrows the least direct gap by 0.41 eV, and may move the onsets by as much."]}, "run_times": {"this_property": ["HSE06 single point (15 atoms, 2×2×2 k-mesh): 12 s on 16 vCPUs (Intel Xeon).", "r²SCAN+rVV10 single point with independent-particle optics (15 atoms, 3×3×3 k-mesh, 163 bands, k·p interpolation between the k-points): 98 s on 4 vCPUs (Intel Xeon).", "r²SCAN+rVV10 single point with independent-particle optics (15 atoms, 3×3×3 k-mesh, 1 k-point for the optics, 44 empty bands): 60 s on 4 vCPUs (Intel Xeon).", "Together these used 14 vCPU-minutes."]}}